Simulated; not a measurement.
{"formula": "Pd3Pb", "space_group": "Pm-3m", "property": "optical response and colour of a metal", "method": {"name": "r²SCAN", "program": "dft", "known_error": "In our tests on 21 metals, its reflectance near 633 nm missed the measured one by 4 percentage points in the median, but by 19 to 28 in copper, TiN and AuAl₂, and in an earlier test by 38 in VN."}, "notes": ["The spectrum is that of independent particles, without local fields or spin–orbit coupling. The free electrons' damping isn't calculated, but taken as 0.1 eV. The transitions between bands are smeared by 0.1 eV, and their lifetimes, which would smooth peaks and dips, are left out.", "A reflectance is a flat surface's at normal incidence, and the colour is that of its mirror reflection in daylight. They and ε are means over polarisations. The film is free-standing and has that mean ε, and the sunlight is AM1.5G. The sphere is far smaller than the wavelength, and a value for a range is a mean over photon energy.", "The lowest plasmon is taken as the first energy at which ε₁ rises through zero with an ε₂ under 2, or under 5 if that zero is sharp. The strongest peak of energy loss can lie far higher. Over 8 eV ε₁ often grazes zero, so the plasmon can be many eV wide, and another zero could have counted. Its energy hasn't been tested against measurement."], "structure": {"cell": {"a": 4.071}, "sites": [["Pd", "3c", 0, 0.5, 0.5], ["Pb", "1a", 0, 0, 0]], "relaxed_in": "r²SCAN", "starting_structure": "a measured one from the Crystallography Open Database"}, "values": {"unscreened_plasma_energy_of_free_electrons_eV": 1.81, "lowest_plasmon_eV": 20.7, "interband_onset_eV": null, "reflectance_percent": {"450 nm": 65, "550 nm": 69, "633 nm": 71, "650 nm": 72}, "permittivity_at_633_nm": {"ε1": -16, "ε2": 36}, "interband_ε2": {"0.5 eV": 32, "0.75 eV": 36, "1 eV": 36, "1.25 eV": 45, "1.5 eV": 70, "2 eV": 34, "3 eV": 12, "5 eV": 6.5}, "plasmonic_quality_−ε1/ε2_at_633_nm": 0.43, "colour_CIELAB": {"L*": 86, "a*": 0, "b*": 3, "C*": 3}, "sunlight_absorbed_by_an_opaque_piece_percent": 34, "daylight_through_a_10_nm_film_percent": 14, "absorption_of_a_small_sphere_in_water_um2_per_um3": {"400 to 700 nm": 12, "700 to 1350 nm": 1.9}, "mean_interband_ε2_from_800_to_2500_nm": 43}, "ground_state": {"method": "r²SCAN", "program": "dft", "energy_above_hull_meV_per_atom": 0, "magnetic_order": "none"}, "notes_on_the_results": {"notes": ["The mean ε₁ first rises through zero at 0.19 eV, but with an ε₂ of 68 that is too damped to count as a plasmon. The lowest zero that is sharp, or has little loss, is the plasmon at 20.70 eV.", "Up to 8 eV, the mean ε₂ of the transitions between bands has a local peak of 70 at 1.6 eV. It is already over 1 at 0.3 eV, the lowest energy that is looked at, so no onset is given. A clear window, in which it stays under 1 just above the plasmon, is looked for only where the plasmon lies under 5 eV.", "The absorption of a small sphere of it in water has no strong, clear peak between 0.5 and 5 eV, but rises to 73 μm² per μm³ by 5 eV. The sphere's plasmon needs ε₁ near −3.5 and a small ε₂."]}, "run_times": {"this_property": ["r²SCAN single point with independent-particle optics (4 atoms, 864 k-points, 36 empty bands): 86 s on 4 vCPUs (AMD EPYC)."]}}